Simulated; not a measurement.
{"formula": "Ag3Sc2SnSe6", "space_group": "C2/m", "property": "relaxed structure and formation energy", "method": {"name": "r²SCAN", "program": "dft", "known_error": "On compounds other than oxides and halides in our tests, it missed measured formation enthalpies by 0.06 eV per atom and volumes by 1.6% on average. Its competing phases and elements may have used any of our builds. Put on one zero, their energies agreed within 0.13 meV per atom in nine of ten, but about one magnetic run in fifty ended in another state."}, "notes": ["A learned potential took the relaxation's first steps, and DFT finished it. No distortion of lower symmetry was looked for, except any that an order of spins or orbitals brings, so the crystal may be unstable against one.", "The values with spin–orbit coupling rest on a further run, with no atom moved. All the others leave it out.", "The hull is built from a list of measured and predicted phases of these elements, in the same method. Most of those were relaxed by a learned potential and then loosely by DFT, which in a few left the potential's cell as it was.", "In our tests the cohesive energies of 22 transition metals missed by 0.4 eV per atom on average, and a compound carries its elements' errors in proportion.", "The states at the Fermi level are averaged over about 0.1 eV.", "A label such as Ag1 counts that element's sites, in the structure's order.", "Our list of phases has no other structure of this formula, so none was compared."], "values": {"formation_energy_eV_per_atom": -0.924, "energy_above_hull_meV_per_atom": 47, "cohesive_energy_eV_per_atom": 3.85, "band_gap_eV": 0.0, "states_at_fermi_level_per_eV_per_atom": 0.18, "unenhanced_sommerfeld_coefficient_mJ_per_K2_per_mol_of_atoms": 0.43, "density_g_per_cm3": 6.19, "volume_Å3_per_atom": 22.49, "magnetic_order": "none", "formation_energy_with_spin_orbit_eV_per_atom": -0.92, "band_gap_with_spin_orbit_eV": 0.0, "states_at_fermi_level_with_spin_orbit_per_eV_per_atom": 0.18, "dimensions_of_bonding": 3, "is_polar": false, "nearest_neighbours_Å": {"Sc–Se": 2.71, "Ag–Se": 2.76, "Sn–Se": 2.84}, "neighbours": {"Ag1": "6 Se (4 at 2.76 and 2 at 3.01 Å) [AgSe₆ octahedron, angles 87 to 93°]", "Ag2": "6 Se at 2.86 to 3.01 Å [AgSe₆ octahedron, angles 85 to 94°]", "Sc": "6 Se at 2.71 to 2.80 Å [ScSe₆ octahedron]", "Sn": "6 Se at 2.84 Å [SnSe₆ octahedron, angles 87 to 93°]", "Se1": "2 Sc at 2.74 Å, 1 Sn at 2.84 Å and 3 Ag (2 at 2.86 and 1 at 2.88 Å)", "Se2": "3 Sc (1 at 2.71 and 2 at 2.73 Å) and 3 Ag (2 at 2.87 and 1 at 3.01 Å)", "Se3": "3 Ag (2 at 2.76 and 1 at 3.01 Å), 1 Sc at 2.80 Å and 2 Sn at 2.84 Å"}, "shortest_distances_of_other_pairs_Å": {"Sc–Sc": 3.92, "Ag–Ag": 3.92, "Sn–Sn": 3.94, "Ag–Sc": 3.96, "Ag–Sn": 3.97}, "lowest_mixture_of_other_formulas": [{"formula": "Sc2Se3", "space_group": "Fddd", "share_of_atoms": 0.417, "formation_energy_eV_per_atom": -1.97, "structure_is_from": "the Materials Project"}, {"formula": "Ag8SnSe6", "space_group": "Pmn2_1", "share_of_atoms": 0.417, "formation_energy_eV_per_atom": -0.212, "structure_is_from": "the Materials Project"}, {"formula": "AgSnSe2", "space_group": "R-3m", "share_of_atoms": 0.111, "formation_energy_eV_per_atom": -0.337, "structure_is_from": "the Materials Project"}, {"formula": "SnSe", "space_group": "Pnma", "share_of_atoms": 0.056, "formation_energy_eV_per_atom": -0.455, "structure_is_from": "the Materials Project"}], "energy_above_that_mixture_meV_per_atom": 47}, "structure": {"cell": {"a": 17.734, "b": 3.944, "c": 7.931, "beta": 103.38}, "sites": [["Ag", "2a", 0, 0, 0], ["Ag", "4i", 0.3316, 0, 0.6612], ["Sc", "4i", 0.3317, 0, 0.1603], ["Sn", "2c", 0, 0, 0.5], ["Se", "4i", 0.1648, 0, 0.5974], ["Se", "4i", 0.1744, 0, 0.08], ["Se", "4i", 0.4941, 0, 0.24]], "relaxed_in": "r²SCAN", "before_relaxation": {"source": "a calculated one from the Alexandria database", "space_group": "C2/m", "cell": {"a": 17.784, "b": 3.973, "c": 7.977, "beta": 103.18}, "sites": [["Ag", "2a", 0, 0, 0], ["Ag", "4i", 0.3321, 0, 0.6632], ["Sc", "4i", 0.3311, 0, 0.1612], ["Sn", "2c", 0, 0, 0.5], ["Se", "4i", 0.1658, 0, 0.5975], ["Se", "4i", 0.174, 0, 0.0782], ["Se", "4i", 0.4943, 0, 0.2391]]}}, "notes_on_the_results": {"notes": ["Through its 6 Se, Ag1 shares edges with 6 Ag, 4 Sc and 2 Sn, and corners with 2 Sc and 4 Sn. Through its 6 Se, Ag2 shares edges with 6 Ag, 4 Sc and 2 Sn, and corners with 5 Sc and 1 Sn. Through its 6 Se, Sc shares edges with 6 Ag, 4 Sc and 2 Sn, and corners with 6 Ag. Through its 6 Se, Sn shares edges with 6 Ag, 4 Sc and 2 Sn, and corners with 6 Ag.", "The formation energy is relative to fcc Ag, hcp Sc (ferromagnetic in r²SCAN, unlike the real metal; the moments lower that metal by about 40 meV per Sc atom), grey Sn and trigonal Se.", "No lower state came from starting with parallel spins."]}, "run_times": {"relaxation_and_ground_state": ["The learned potential PET-MAD, first guess at the structure, which DFT may not use (12 atoms): 14 s on 4 vCPUs (AMD EPYC).", "r²SCAN single point, 2 runs (12 atoms): 16 s (135 k-points, light settings) and 17 s (36 k-points, spin-polarised) on 4 vCPUs (AMD EPYC).", "r²SCAN single point, 3 runs (12 atoms): from 10 s to 20 s (both of those: 135 k-points, spin-polarised, light settings) on 16 vCPUs (AMD EPYC), summing to 42 s.", "r²SCAN relaxation (12 atoms, 160 k-points, 6 steps): 22 s on 16 vCPUs (AMD EPYC).", "r²SCAN single point with band energies (12 atoms, 200 k-points, bands at 282 k-points): 22 s on 16 vCPUs (AMD EPYC).", "r²SCAN single point with density of states (12 atoms, 80 k-points, 640-point k-mesh for the density of states): 13 s on 16 vCPUs (Intel Xeon).", "r²SCAN+SOC single point with density of states (12 atoms, 80 k-points, 640-point k-mesh for the density of states): 44 s on 16 vCPUs (AMD EPYC).", "Together these used 41 vCPU-minutes."]}}